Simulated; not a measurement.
{"formula": "CaHgCdF6", "space_group": "P4_2nm", "property": "effective masses", "method": {"name": "r²SCAN without spin–orbit coupling or phonons, as the bare bands' conductivity masses, averaged over each edge's carriers at 300 K", "program": "The DFT code and BoltzTraP2 26.3.1", "known_error": "We have no test on bands as narrow as its holes', whose masses depend strongly on the functional, and whose real carriers often hop as small polarons, while in our tests the electrons' masses of 12 semiconductors were 8% off HSE06's."}, "notes": ["A carrier's mass is the harmonic mean over directions.", "The distance to the next band is the least at one k-point, among the states within 0.1 eV of the edge.", "Spin–orbit coupling on its heavy atoms can change the masses markedly.", "Coordinates of k are in the reciprocal axes of the conventional cell.", "The remaining notes are on the crystal's structure and ground state.", "The gap of a halide in r²SCAN is typically 25 to 35% too narrow, by our tests.", "With spin–orbit coupling a gap in r²SCAN is usually too narrow, so it needn't be nearer the real one than the gap without."], "structure": {"cell": {"a": 5.158, "c": 10.782}, "sites": [["Ca", "2a", 0, 0, 0], ["Hg", "2a", 0, 0, 0.3329], ["Cd", "2a", 0, 0, 0.6664], ["F", "4c", 0.1888, 0.1888, 0.832], ["F", "4c", 0.1933, 0.1933, 0.505], ["F", "4c", 0.1966, 0.1966, 0.1622]], "relaxed_in": "r²SCAN", "starting_structure": "a calculated one from the Alexandria database"}, "values": {"electron_mass_mₑ": 0.58, "electron_masses_by_direction_mₑ": {"in the ab plane": 0.59, "along c": 0.57}, "electron_density_of_states_mass_mₑ": 0.57, "effective_density_of_conduction_states_at_300_K_per_cm3": 1.1e+19, "conduction_bottom_at": "Γ", "distance_to_the_next_conduction_band_eV": 0.92, "hole_mass_mₑ": 3.6, "hole_masses_by_direction_mₑ": {"in the ab plane": 2.6, "along c": 18}, "hole_density_of_states_mass_mₑ": 14, "effective_density_of_valence_states_at_300_K_per_cm3": 1.3e+21, "valence_top_at": "near k = (0.23, 0.23, 0)", "distance_to_the_next_valence_band_eV": 0.0}, "ground_state": {"method": "r²SCAN", "program": "dft", "energy_above_hull_meV_per_atom": 64, "magnetic_order": "none"}, "run_times": {"this_property": ["r²SCAN single point with band energies, 3 runs (18 atoms, 75 k-points): from 18 s (bands at 1 k-point) to 38 s (bands at 32 k-points) on 4 vCPUs (Intel Xeon), summing to 87 s.", "r²SCAN single point with band energies, 4 runs (18 atoms, 75 k-points): from 30 s (bands at 169 k-points) to 66 s (bands at 320 k-points) on 16 vCPUs (Intel Xeon), summing to 3.0 min.", "BoltzTraP2, band interpolation and Boltzmann transport (18 atoms, 5 bands, 442 irreducible k-points): 13 s on 4 vCPUs (AMD EPYC).", "Together these used 54 vCPU-minutes."]}}